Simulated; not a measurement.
{"formula": "Lu2BiGaS6", "space_group": "P2_1/m", "property": "orbital make-up of the electronic states", "method": {"name": "r²SCAN+rVV10, with Löwdin's projections of the states", "program": "our DFT code", "known_error": "In our tests on 61 crystals, our DFT code and VASP agreed within 0.05 eV on a centre and 1 point on a share nine times in ten, but another choice of orbitals often changes a share by 10 to 60% of itself, and typically moves a centre by 0.1 eV, or by 0.3 for an early metal's d and 0.7 for a metal's p."}, "notes": ["Our DFT code projects the states on free atoms' orbitals, made orthogonal by Löwdin's method, and our own script averages over energy, so counts and shares are approximate.", "A shell's centre is the mean energy of the middle 80% of its filled states, over all its element's atoms, and its marks are the means around their 10% and 90% points. Its count includes its share of the bonds, so a formally empty shell has one too.", "Energies are from the valence-band top, and states are counted down to −12 eV, or −17 for Lu 5d, Bi 6s, Bi 6p, Ga 4s, Ga 4p and S 3p. A shell may have gaps between its marks, so its centre is a mean and needn't be a level. Weight in a distant band can pull a mark far out, and the centre too.", "The shares of the highest filled and the lowest empty state are means over any states that are degenerate with them. Those within 0.3 eV can differ, since a flatter band nearby can outweigh that state.", "The rest of the states lies in shells that aren't named, such as most elements' outer s, or in no orbital, as between the atoms. Most metals' empty p shells aren't projected on, so their neighbours' counts and shares take in part of that weight.", "The d shell of Lu is wide enough to take in part of the neighbours' states, so its weight in the filled states can be too high.", "r²SCAN puts Lu's filled 4f levels too high, so their centre is too shallow.", "These states are calculated without spin–orbit coupling, which would split Bi 6p and Lu 4f.", "The remaining notes are on the crystal's structure and ground state.", "Without spin–orbit coupling, the gap in r²SCAN+rVV10 of a compound of Pb, Bi or Po can be far wider than the real one, as it is in PbTe and Bi₂Te₃.", "With spin–orbit coupling a gap in r²SCAN+rVV10 is usually too narrow, so it needn't be nearer the real one than the gap without."], "structure": {"cell": {"a": 11.271, "b": 3.831, "c": 12.481, "beta": 116.41}, "sites": [["Lu", "2e", 0.0549, 0.25, 0.1454], ["Lu", "2e", 0.2585, 0.25, 0.7251], ["Bi", "2e", 0.4111, 0.25, 0.1154], ["Ga", "2e", 0.8266, 0.25, 0.5982], ["S", "2e", 0.0375, 0.25, 0.7622], ["S", "2e", 0.2683, 0.25, 0.3665], ["S", "2e", 0.4928, 0.25, 0.7222], ["S", "2e", 0.6419, 0.25, 0.1044], ["S", "2e", 0.8435, 0.25, 0.9346], ["S", "2e", 0.8465, 0.25, 0.4288]], "relaxed_in": "r²SCAN+rVV10", "starting_structure": "a calculated one from the Open Quantum Materials Database"}, "values": {"filled_shells": {"Lu 5d": {"electrons_per_atom": 1.8, "centre_eV": null, "lower_mark_eV": null, "upper_mark_eV": -1.2}, "Lu 4f": {"electrons_per_atom": 14.0, "centre_eV": -3.74, "lower_mark_eV": -3.8, "upper_mark_eV": -3.6}, "Bi 6s": {"electrons_per_atom": 1.9, "centre_eV": -9.9, "lower_mark_eV": -13.5, "upper_mark_eV": -3.4}, "Bi 6p": {"electrons_per_atom": 2.1, "centre_eV": null, "lower_mark_eV": null, "upper_mark_eV": -1.7}, "Ga 4s": {"electrons_per_atom": 0.9, "centre_eV": -7.41, "lower_mark_eV": -13.0, "upper_mark_eV": -4.5}, "Ga 4p": {"electrons_per_atom": 1.6, "centre_eV": null, "lower_mark_eV": null, "upper_mark_eV": -2.1}, "S 3p": {"electrons_per_atom": 4.7, "centre_eV": -2.09, "lower_mark_eV": -4.2, "upper_mark_eV": -0.7}}, "shares_within_0.3_eV_of_the_valence_band_top_percent": {"S 3p": 89, "Lu 5d": 3, "Bi 6s": 3, "Bi 6p": 2, "Lu 4f": 1, "the rest": 2}, "shares_within_0.3_eV_of_the_conduction_band_bottom_percent": {"Bi 6p": 31, "Lu 5d": 29, "S 3p": 16, "Ga 4s": 9, "Ga 4p": 1, "the rest": 13}, "shares_of_the_highest_filled_state_percent": {"S 3p": 90, "Bi 6s": 5, "Lu 4f": 1, "Bi 6p": 1, "Ga 4p": 1, "the rest": 2}, "shares_of_the_lowest_empty_state_percent": {"Bi 6p": 32, "Lu 5d": 24, "S 3p": 15, "Ga 4s": 12, "the rest": 16}}, "ground_state": {"method": "r²SCAN+rVV10", "program": "our DFT code", "energy_above_hull_meV_per_atom": 14, "magnetic_order": "none"}, "notes_on_the_results": {"notes": ["Part of Lu 5d lies far down, among the s bands, which pull its lower mark down to −12.0 eV, and can pull its centre too, which comes out at −3.98 eV, so neither is given as a value.", "Part of Bi 6p lies far down, among the s bands, which pull its lower mark down to −11.6 eV, and can pull its centre too, which comes out at −4.08 eV, so neither is given as a value.", "Part of Ga 4p lies far down, among the s bands, which pull its lower mark down to −12.2 eV, and can pull its centre too, which comes out at −5.89 eV, so neither is given as a value."]}, "run_times": {"this_property": ["Our DFT code, r²SCAN+rVV10 single point with density of states (20 atoms, 63 k-points, 450-point k-mesh for the density of states): 99 s on 16 vCPUs (Intel Xeon)."]}}